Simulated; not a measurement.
{"formula": "CaAlO(BO3)", "space_group": "Ccc2", "property": "point defect", "of": {"defect": "Cr on Al's site"}, "method": {"name": "r²SCAN supercell at one k-point, searched from several starting structures in PBEsol, corrected for its size, and set against HSE06's band edges", "program": "VASP 6.6.1, with our DFT code for the band edges and the permittivity, and pydefect 0.10.1 for the correction", "known_error": "Twenty-nine levels of Ti to Cu, nearly all in tetrahedral semiconductors, were 0.2 eV from measured ones on average, but both in gaps of over 3.5 eV were 0.8 too high; formation energies were 0.5 eV off for Schottky and Frenkel pairs, nearly all in halides, and a like calculation of neutral oxygen vacancies was 0.8 eV off."}, "notes": ["Charges from +3 to −3 were calculated, in a supercell of 84 atoms whose images lie 10.1 Å apart. There, at one mean-value k-point, away from Γ, VASP relaxed 39 defect structures with PBEsol, and then, with r²SCAN, the best at each charge that the defect held. A relaxation stops, often at its first step in the second functional, once it is predicted to gain under 4 meV more in the first or 8 meV in the second, and that gain is counted. One that runs out of steps may have up to 50 meV left. The size correction (after Kumagai and Oba) uses a static permittivity of 5.4 to 8.5 by axis.", "Only the nearest neighbours are listed, so longer bonds may be left out.", "The remaining notes are on the crystal's structure and ground state.", "The gap in r²SCAN is typically 20 to 30% too narrow, by our tests."], "caution": "Some of these results are doubtful; see the notes after them.", "values": {"stable_charges": null, "transition_levels": null, "formation_energy_with_fermi_level_at_valence_band_top_eV": null, "formation_energy_with_fermi_level_in_mid_gap_eV": null}, "structure": {"cell": {"a": 8.259, "b": 15.232, "c": 5.751}, "sites": [["Ca", "8d", 0.1426, 0.093, 0], ["Al", "8d", 0.0136, 0.294, 0.2713], ["B", "8d", 0.2368, 0.39, 0.5342], ["O", "8d", 0.0316, 0.2332, 0.018], ["O", "8d", 0.131, 0.0579, 0.5632], ["O", "8d", 0.1511, 0.3671, 0.7316], ["O", "8d", 0.1881, 0.3611, 0.3169]], "relaxed_in": "r²SCAN", "starting_structure": "a measured one from the Crystallography Open Database"}, "ground_state": {"method": "r²SCAN", "program": "our DFT code", "energy_above_hull_meV_per_atom": 10, "magnetic_order": "none"}, "notes_on_the_results": {"notes": ["The band edges are HSE06's, by our DFT code, 6.6 eV apart. Aligned by the mean electrostatic potential, HSE06's valence-band top lies 0.84 eV below r²SCAN's, and its conduction-band bottom 0.30 eV above r²SCAN's, whose gap is 5.45 eV with the supercell's settings. Unless it is said below, a deep level stays put while those edges move, so its depth changes by that edge's shift.", "The defect's levels aren't settled, since at a charge of +3 and +2 a run didn't finish or didn't settle.", "The study goes on without counting those runs of the defect, so none of the numbers below is settled. That leaves no calculated state at a charge of +3, though one there may be stable. It may lie far lower, so any formation energy below may be far too high, and any charge beyond those that were calculated is a guess. As the Fermi level rises through the gap, the defect's charge goes from +2 to +1, then 0, then −1. (+2/+1) lies 0.77 eV above the valence-band top and 5.82 eV below the conduction-band bottom. (+1/0) lies 3.35 eV above the valence-band top and 3.24 eV below the conduction-band bottom. (0/−1) lies 5.37 eV above the valence-band top and 1.22 eV below the conduction-band bottom.", "At a charge of +2, with one unpaired electron and 92% of the atoms' spin on one Cr, it has 4 O at 1.68 to 1.74 Å, where Al had 4 O at 1.73 to 1.79 Å. At a charge of +1, with two unpaired electrons and 95% of the atoms' spin on one Cr, it has 4 O at 1.74 to 1.80 Å, where Al had 4 O at 1.73 to 1.79 Å. At a charge of 0, with three unpaired electrons and 96% of the atoms' spin on one Cr, it has 4 O at 1.84 to 1.90 Å, where Al had 4 O at 1.73 to 1.79 Å. At a charge of −1, with four unpaired electrons and 96% of the atoms' spin on one Cr, it has 4 O at 1.95 to 2.05 Å, where Al had 4 O at 1.73 to 1.79 Å.", "Formation energy, not settled: 1.79 eV with the Fermi level in mid-gap (−2.27 eV at the valence-band top and 0.63 eV at the conduction-band bottom), under the conditions of growth that favour the defect most, with chemical potentials, counted from the elements at 0 K, of −4.05 eV for Cr and −6.24 eV for Al, in equilibrium with solid Al₂O₃ from the Materials Project and solid Cr₂O₃ from the Materials Project. Where the energy is below zero, the defect would form until it had moved the Fermi level. These energies put the crystal 10 meV per atom above its competing phases of other formulas, which is within the functional's error, so it is taken as level with them, which narrows the chemical potentials' range or fixes them.", "At a charge of 0 the defect can capture a hole from the valence-band top, which frees 3.35 eV. Its luminescence isn't settled, since its levels aren't, so these numbers are only for information. The atoms then move, by 2.4 amu^½ Å in mass-weighted distance, and give 1.40 eV to phonons, so the emission peaks at 1.95 eV. Of that relaxation, 0.40 eV is the correction for the cell's size, mostly for the ions' polarisation beyond it. The motion and its forces are only those within the cell. By the forces that set off that motion, the phonons' mean energy is 88 meV, and so the Huang–Rhys factor is 16. That makes the band 0.83 eV wide at half its height in the cold, and 0.86 eV at 300 K. The two states' parabolas cross 0.68 eV up, which is the classical barrier to capture without light. Any error in HSE06's gap passes into these energies.", "At a charge of +3, +2, 0 and −3 at least one starting structure didn't settle, or rearranged the whole cell, and is left out. Where Cr has a partly filled d or f shell, its levels are less sure, since r²SCAN misplaces such a shell."]}, "run_times": {"this_property": ["Our DFT code, r²SCAN single point (28 atoms, 24 k-points): 9 s on 4 vCPUs (AMD EPYC).", "Our DFT code, HSE06 single point (28 atoms, 24 k-points): 47 s on 16 vCPUs (AMD EPYC).", "Our DFT code, r²SCAN single point with band energies (28 atoms, 48 k-points, bands at 4 k-points): 24 s on 4 vCPUs (AMD EPYC).", "Our DFT code, r²SCAN DFPT Γ-point phonons, permittivity and Born charges with their ground state (28 atoms, 24 k-points, further k-points of its own for the field's response): 74 s on 16 vCPUs (AMD EPYC).", "pydefect, finite-size charge corrections, 36 runs: 2 to 4 s each on 4 vCPUs, summing to 90 s.", "Its runs, timed or not, include those on the perfect crystal, and any on an element, but not those behind its hull of competing phases."]}}